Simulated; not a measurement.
{"formula": "HfSiAs", "space_group": "P4/nmm", "property": "electric field gradients and quadrupole couplings", "method": {"name": "r²SCAN", "program": "dft", "known_error": "In our tests on 74 crystals, 83 quadrupole couplings of various elements lay typically 10% from the measured ones, and within 25% four times in five, though small ones can be far off."}, "notes": ["The gradients are for atoms at rest. Vzz is the tensor's principal value of largest size. A coupling is the size of eQVzz/h, for the isotope's tabulated quadrupole moment Q (Stone, IAEA, INDC(NDS)-0833, 2021).", "Spin–orbit coupling is left out, which can move the gradients at and beside Hf. In our tests it moved some heavy elements' by next to nothing, and Bi's in Bi₂Se₃ by over half."], "caution": "Some of these results are doubtful; see the notes after them.", "structure": {"origin_choice": 2, "cell": {"a": 3.585, "c": 8.246}, "sites": [["Hf", "2c", 0.25, 0.25, 0.2637], ["Si", "2a", 0.75, 0.25, 0], ["As", "2c", 0.25, 0.25, 0.616]], "relaxed_in": "r²SCAN", "starting_structure": "a calculated one, made by putting other elements into a structure from the Materials Project or the Crystallography Open Database and relaxing it with the learned potential PET-OMat"}, "values": {"sites": {"Hf": {"Vzz_1e21_V_per_m2": 2.84, "asymmetry": 0.0, "isotope": "177Hf", "quadrupole_coupling_size_MHz": 232, "highest_NQR_line_MHz": 49.6}, "Si": {"Vzz_1e21_V_per_m2": -5.32, "asymmetry": 0.0}, "As": {"Vzz_1e21_V_per_m2": 6.85, "asymmetry": 0.0, "Vzz_axis": "along c (towards a neighbouring Hf)", "isotope": "75As", "quadrupole_coupling_size_MHz": 51.5, "highest_NQR_line_MHz": 25.8}}}, "ground_state": {"method": "r²SCAN", "program": "dft", "energy_above_hull_meV_per_atom": 21, "magnetic_order": "none"}, "notes_on_the_results": {"notes": ["By Löwdin's projections, As's p orbital along the axis of Vzz holds 1.16 electrons, and the two across it 1.22 each on average. These counts move charge from anions to cations, so they compare only between sites with like neighbours, and to about 0.03 electron. In our tests an imbalance of under 0.2 electron followed the gradient poorly.", "At Hf and Si, a coarser mesh of k-points may change the gradient by up to a quarter, or by 0.04 × 10²¹ V/m² where it is small."]}, "run_times": {"this_property": ["r²SCAN single point with electric field gradients (6 atoms, 3,584 k-points): 8 s on 16 vCPUs (AMD EPYC).", "r²SCAN single point with electric field gradients (6 atoms, 1,690 k-points): 23 s on 4 vCPUs (AMD EPYC).", "r²SCAN single point (6 atoms, 784 k-points): 16 s on 4 vCPUs (AMD EPYC).", "Together these used 4.7 vCPU-minutes."]}}